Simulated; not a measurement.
{"formula": "AgAuO2", "space_group": "I4_122", "property": "electric field gradients and quadrupole couplings", "method": {"name": "r²SCAN", "program": "dft", "known_error": "These runs use's own PAW data, which differ from the ground state's."}, "notes": ["The gradients are for atoms at rest. Vzz is the tensor's principal value of largest size. A coupling is the size of eQVzz/h, for the isotope's tabulated quadrupole moment Q (Stone, IAEA, INDC(NDS)-0833, 2021).", "Spin–orbit coupling is left out, which can move the gradients at and beside Au. In our tests it moved some heavy elements' by next to nothing, and Bi's in Bi₂Se₃ by over half.", "The remaining notes are on the crystal's structure and ground state.", "r²SCAN puts Cu's and Ag's filled d levels too high, so such a compound's gap is typically 0.8 to 1.5 eV too narrow, and can close."], "caution": "Some of these results are doubtful; see the notes after them.", "values": {"sites": {"Ag": {"Vzz_1e21_V_per_m2": 17.1, "asymmetry": 0.52}, "Au": {"Vzz_1e21_V_per_m2": 19.0, "asymmetry": 0.41, "Vzz_axis": "at right angles to c", "isotope": "197Au", "quadrupole_coupling_size_MHz": 252, "highest_NQR_line_MHz": 129}, "O": {"Vzz_1e21_V_per_m2": -10.4, "asymmetry": 0.84, "isotope": "17O", "quadrupole_coupling_size_MHz": 6.44, "highest_NQR_line_MHz": 1.75}}}, "structure": {"cell": {"a": 4.728, "c": 10.668}, "sites": [["Ag", "4a", 0, 0, 0], ["Au", "4b", 0, 0, 0.5], ["O", "8f", 0.2848, 0.25, 0.125]], "relaxed_in": "r²SCAN", "starting_structure": "a calculated one from the Materials Project"}, "ground_state": {"method": "r²SCAN", "program": "dft", "energy_above_hull_meV_per_atom": 71, "magnetic_order": "none"}, "notes_on_the_results": {"notes": ["By Löwdin's projections in the DFT code, Au's d orbitals hold 9.10 electrons, and dxy + dx²−y² − (dxz + dyz)/2 − dz² is −0.56, with z along the axis of Vzz. These counts move charge from anions to cations, so they compare only between sites with like neighbours, and to about 0.03 electron. A positive imbalance makes Vzz more positive, but uneven p orbitals, which aren't counted, often outweigh it.", "The gradient at Au is less sure than the known error says. Those of linear gold(I) were 11 to 38% too small, and those of square-planar gold(III) up to 1.9 mm/s off, most of all where the measured one is near zero.", "At Ag and O, a coarser mesh of k-points may change the gradient by up to a quarter, or by 0.04 × 10²¹ V/m² where it is small.", "Where the asymmetry is near 1, Vzz's sign and axis say little.", "The remaining notes are on the crystal's structure and ground state.", "The crystal lies 71 meV per atom above another structure of this formula, one from the Materials Project in space group P2_1/c."]}, "run_times": {"this_property": ["r²SCAN single point with electric field gradients (8 atoms, 3,456 k-points): 98 s on 4 vCPUs (Intel Xeon).", "r²SCAN single point with electric field gradients on a coarser k-mesh as a check (8 atoms, 1,600 k-points): 32 s on 4 vCPUs (Intel Xeon).", "r²SCAN single point (8 atoms, 864 k-points): 58 s on 4 vCPUs (Intel Xeon).", "Together these used 13 vCPU-minutes."]}}